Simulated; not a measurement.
{"series": "Splitting the dimer of Zn(SH)Z, in the gas", "what_changes": "the ligand Z", "about": "These values are gathered from the members' own records, and the series may have further members that aren't given here. A pair of members is compared in the methods that have both. The methods disagree on it if two put it in opposite orders, each by more than any stated margin, and it's otherwise too close to tell if one is within that margin. Signs are counted likewise. A percentage is null where the mean size is within the margin. Agreement between methods doesn't show that they're right.", "quantities": [{"quantity": "the reaction's enthalpy at 298 K, in kJ/mol", "methods_and_checks": ["Single points, in Gaussian bases, on PBE0-D3(BJ) structures, with shared vibrational and spin–orbit terms. CCSD(T) is in a triple-zeta basis, with MP2's correction to quadruple zeta. A member may never have been made. The check that follows covers only the members that are marked as within it. On 20 measured enthalpies of splitting dimers (halides of Li, Na, K, Al, Ga, In, Sn and Fe, and Al2Me6), ωB97M-V is off by a mean of 5 kJ/mol (3.1%), and passes the marks that were set beforehand."], "members": [{"member": "ZnH(SH) (Z = H)", "note": "The dimer is bridged by 2 SH.", "ωB97M-V": 83.5, "PBE0-D3(BJ)": 90.7, "r²SCAN-D4": 91.7, "ωB97M(2)": 86.2, "CCSD(T)": 92.3}, {"member": "ZnMe(SH) (Z = Me)", "note": "The dimer is bridged by 2 SH.", "ωB97M-V": 73.7, "PBE0-D3(BJ)": 80.4, "r²SCAN-D4": 79.6, "ωB97M(2)": 75.2, "CCSD(T)": 76.7}, {"member": "ZnCl(SH) (Z = Cl)", "note": "The dimer is bridged by 2 SH.", "ωB97M-V": 94.6, "PBE0-D3(BJ)": 103.1, "r²SCAN-D4": 102.3, "ωB97M(2)": 97.1, "CCSD(T)": 99.1}, {"member": "Zn(SH)2 (Z = SH, sulfanyl)", "note": "The dimer is bridged by 2 SH.", "ωB97M-V": 98.4, "PBE0-D3(BJ)": 107.0, "r²SCAN-D4": 105.9, "ωB97M(2)": 101.5, "CCSD(T)": 103.0}], "agreement": {"margin": 4.0, "all methods": {"on_each_member's_sign": {"agree": 4, "disagree": 0}, "on_each_pair's_order": {"agree": 5, "disagree": 0, "too_close_to_tell": 1}}, "PBE0-D3(BJ) against ωB97M-V": {"on_each_member's_sign": {"agree": 4, "disagree": 0}, "on_each_pair's_order": {"agree": 5, "disagree": 0, "too_close_to_tell": 1}, "mean_difference": 7.75, "mean_absolute_difference_as_percent_of_the_mean_size": 8.9, "mean_absolute_difference_in_changes_between_members_as_percent_of_their_mean_size": 8.2}, "r²SCAN-D4 against ωB97M-V": {"on_each_member's_sign": {"agree": 4, "disagree": 0}, "on_each_pair's_order": {"agree": 5, "disagree": 0, "too_close_to_tell": 1}, "mean_difference": 7.32, "mean_absolute_difference_as_percent_of_the_mean_size": 8.4, "mean_absolute_difference_in_changes_between_members_as_percent_of_their_mean_size": 8.3}, "ωB97M(2) against ωB97M-V": {"on_each_member's_sign": {"agree": 4, "disagree": 0}, "on_each_pair's_order": {"agree": 5, "disagree": 0, "too_close_to_tell": 1}, "mean_difference": 2.45, "mean_absolute_difference_as_percent_of_the_mean_size": 2.8, "mean_absolute_difference_in_changes_between_members_as_percent_of_their_mean_size": 5.9}, "CCSD(T) against ωB97M-V": {"on_each_member's_sign": {"agree": 4, "disagree": 0}, "on_each_pair's_order": {"agree": 5, "disagree": 0, "too_close_to_tell": 1}, "mean_difference": 5.22, "mean_absolute_difference_as_percent_of_the_mean_size": 6.0, "mean_absolute_difference_in_changes_between_members_as_percent_of_their_mean_size": 20.5}}}]}